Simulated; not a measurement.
{"formula": "Ba5P2O2", "space_group": "Ima2", "property": "band gap under pressure", "method": {"name": "r²SCAN+rVV10, from cells of slightly less and more volume with the shape and atoms relaxed, at 0 K", "program": "dft", "known_error": "In our tests of r²SCAN on nine mostly stiff crystals without moments, the gap's dE/d ln V was on average 1.0 eV from the measured one and its dE/dP 7 meV per GPa, though a soft crystal's error per GPa can be many times that."}, "notes": ["The remaining notes are on the crystal's structure and ground state.", "The gap in r²SCAN+rVV10 is typically 20 to 30% too narrow, by our tests."], "structure": {"cell": {"a": 20.496, "b": 7.504, "c": 7.192}, "sites": [["Ba", "4b", 0.25, 0.1206, 0], ["Ba", "8c", 0.0138, 0.2443, 0.1445], ["Ba", "8c", 0.1409, 0.5624, 0.9267], ["P", "8c", 0.1085, 0.5199, 0.3866], ["O", "4a", 0, 0, 0.4008], ["O", "4b", 0.25, 0.0676, 0.3553]], "relaxed_in": "r²SCAN+rVV10", "starting_structure": "a calculated one from the Alexandria database"}, "values": {"gap_slope_with_pressure_meV_per_GPa": 30.7, "gap_slope_with_log_volume_eV": -1.37, "least_direct_gap_slope_with_log_volume_eV": -1.46, "hydrostatic_bulk_modulus_GPa": 44.6}, "ground_state": {"method": "r²SCAN+rVV10", "program": "dft", "energy_above_hull_meV_per_atom": 20, "band_gap_eV": 1.41, "magnetic_order": "none"}, "notes_on_the_results": {"notes": ["With 2% less and more volume (steps of 0.02 in ln V), and the shape and atoms relaxed, the pressure changes by +0.93 and −0.86 GPa, which is a bulk modulus of 44.6 GPa. Each 1% of volume changes a by 0.32%, b by 0.29% and c by 0.39%.", "The r²SCAN+rVV10 gap changes by +26 meV when squeezed and by −29 meV when stretched, so dE/d ln V is −1.37 eV and dE/dP is 30.7 meV per GPa.", "The least direct gap changes by +28 meV when squeezed and by −30 meV when stretched, so its dE/d ln V is −1.46 eV and its dE/dP is 32.7 meV per GPa."]}, "run_times": {"this_property": ["r²SCAN+rVV10 relaxation in a fixed cell, 6 runs (18 atoms, 72 k-points): from 16 s (1 step) to 55 s (5 steps) on 16 vCPUs (AMD EPYC), summing to 3.1 min.", "r²SCAN+rVV10 single point with band energies, 3 runs (18 atoms, 24 k-points, bands at 22 k-points): 10 to 20 s each on 16 vCPUs (AMD EPYC), summing to 41 s.", "Together these used 61 vCPU-minutes."]}}